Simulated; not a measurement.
{"formula": "AgCuI2", "space_group": "Pmn2_1", "property": "orbital make-up of the electronic states", "method": {"name": "r²SCAN+rVV10, with Löwdin's projections of the states", "program": "our DFT code", "known_error": "In our tests on 61 crystals, our DFT code and VASP agreed within 0.05 eV on a centre and 1 point on a share nine times in ten, but another choice of orbitals often changes a share by 10 to 60% of itself, and typically moves a centre by 0.1 eV, or by 0.3 for an early metal's d and 0.7 for a metal's p."}, "notes": ["Our DFT code projects the states on free atoms' orbitals, made orthogonal by Löwdin's method, and our own script averages over energy, so counts and shares are approximate.", "A shell's centre is the mean energy of the middle 80% of its filled states, over all its element's atoms, and its marks are the means around their 10% and 90% points. Its count includes its share of the bonds, so a formally empty shell has one too.", "Energies are from the valence-band top, and states are counted down to −12 eV, or −17 for I 5p. A shell may have gaps between its marks, so its centre is a mean and needn't be a level. Weight in a distant band can pull a mark far out, and the centre too.", "The shares of the highest filled and the lowest empty state are means over any states that are degenerate with them. Those within 0.3 eV can differ, since a flatter band nearby can outweigh that state.", "These states are calculated without spin–orbit coupling, which would split I 5p.", "The remaining notes are on the crystal's structure and ground state.", "r²SCAN binds monovalent Cu in halides too weakly against divalent Cu and the metal, by 0.3 to 0.5 eV for each Cu atom in our tests against measurement. So it makes the real CuCl, CuBr and CuI unstable, and halides with less Cu too stable.", "r²SCAN+rVV10 puts Cu's and Ag's filled d levels too high, so such a compound's gap is typically 1 to 2 eV too narrow, and can close.", "With spin–orbit coupling a gap in r²SCAN+rVV10 is usually too narrow, so it needn't be nearer the real one than the gap without."], "caution": "Some of these results are doubtful; see the notes after them.", "structure": {"cell": {"a": 4.337, "b": 8.924, "c": 6.263}, "sites": [["Ag", "2a", 0, 0.1398, 0], ["Cu", "2a", 0, 0.6148, 0.0111], ["I", "2a", 0, 0.3943, 0.7404], ["I", "2a", 0, 0.861, 0.7908]], "relaxed_in": "r²SCAN+rVV10", "starting_structure": "a calculated one from the Alexandria database"}, "values": {"filled_shells": {"Ag 4d": {"electrons_per_atom": 9.9, "centre_eV": -3.76, "lower_mark_eV": -4.8, "upper_mark_eV": -2.2}, "Cu 3d": {"electrons_per_atom": 9.9, "centre_eV": -1.52, "lower_mark_eV": -3.1, "upper_mark_eV": -0.7}, "I 5p": {"electrons_per_atom": 5.4, "centre_eV": -3.57, "lower_mark_eV": -5.2, "upper_mark_eV": -1.0}}, "shares_within_0.3_eV_of_the_valence_band_top_percent": {"Cu 3d": 50, "I 5p": 43, "Ag 4d": 5, "the rest": 2}, "shares_within_0.3_eV_of_the_conduction_band_bottom_percent": {"I 5p": 7, "Cu 3d": 1, "the rest": 92}, "shares_of_the_highest_filled_state_percent": {"Cu 3d": 49, "I 5p": 47, "Ag 4d": 4, "the rest": 1}, "shares_of_the_lowest_empty_state_percent": {"I 5p": 1, "the rest": 99}}, "ground_state": {"method": "r²SCAN+rVV10", "program": "our DFT code", "energy_above_hull_meV_per_atom": 30, "magnetic_order": "none"}, "notes_on_the_results": {"notes": ["The rest of the states lies in shells that aren't named, such as most elements' outer s, or in no orbital, as between the atoms. At the conduction-band bottom it is so large that the named shells are a poor description. Most metals' empty p shells aren't projected on, so their neighbours' counts and shares take in part of that weight."]}, "run_times": {"this_property": ["Our DFT code, r²SCAN+rVV10 single point with density of states (8 atoms, 72 k-points, 819-point k-mesh for the density of states): 39 s on 16 vCPUs (Intel Xeon)."]}}